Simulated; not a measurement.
{"formula": "YSc2Au", "space_group": "Immm", "property": "Bader charges", "method": {"name": "r²SCAN, with Bader's analysis of the density", "program": "our DFT code", "known_error": "In our tests on over 100 crystals, our DFT code's and VASP's mean charges of an element differed by 0.01 e in the median, and by about 0.3 e at most, in perchlorates, where our DFT code's match a calculation with all the electrons."}, "notes": ["A Bader charge is not an oxidation state: in a salt it's usually smaller, and in an alloy it also counts how the atoms share the space.", "Our own script averages the atoms' charges, and gives any maximum of the density on a bond between two like atoms of a non-metal or metalloid to those atoms.", "Electrons between the atoms, as in an electride, count as an atom's unless the density has a maximum there.", "The values leave out spin–orbit coupling."], "caution": "Some of these results are doubtful; see the notes after them.", "values": {"mean_charges_e": {"Y": null, "Sc": null, "Au": -2.52}, "mean_basin_volumes_Å3": {"Y": 18.9, "Sc": 18.0, "Au": 36.4}, "electrons_outside_the_atoms_per_formula_unit": null}, "structure": {"cell": {"a": 3.516, "b": 5.076, "c": 10.798}, "sites": [["Y", "2a", 0, 0, 0], ["Sc", "4j", 0.5, 0, 0.2903], ["Au", "2c", 0.5, 0.5, 0]], "relaxed_in": "r²SCAN", "starting_structure": "a calculated one from the Alexandria database"}, "ground_state": {"method": "r²SCAN", "program": "our DFT code", "energy_above_hull_meV_per_atom": 106, "magnetic_order": "none"}, "notes_on_the_results": {"notes": ["The density has maxima away from the nuclei, whose 0.61 electrons per formula unit belong to no atom.", "Some are so faint that a small change of the density could remove them. Y has +1.38 e with them and about +1.26 without and Sc has +0.87 e with them and about +0.63 without, so these charges are not settled.", "The basins leave out 5% of the cell, where the density is under 0.001 electrons per bohr³ or belongs to no atom."]}, "run_times": {"this_property": ["Our DFT code, r²SCAN single point with Bader charges (4 atoms, 2,560 k-points): 58 s on 4 vCPUs (Intel Xeon)."]}}